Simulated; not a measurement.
{"formula": "BaNiIr2", "space_group": "R3m", "property": "Mössbauer parameters", "of": {"nucleus": "193Ir"}, "method": {"name": "r²SCAN", "program": "dft", "known_error": "These runs use the DFT code's usual PAW data, as the ground state did."}, "notes": ["The hyperfine field rests on the calculated magnetic order, leaves out its orbital and dipolar parts, which can be as large, and isn't given as a value. It has hardly been tested at this nucleus, and may be several times off.", "Spin–orbit coupling is left out, which can move the gradients at and beside Ir. In our tests it moved some heavy elements' by next to nothing, and Bi's in Bi₂Se₃ by over half.", "The gradients are those of the magnetic state, whose order, uneven filling of the orbitals or slight distortion can give a site a gradient or an asymmetry that the structure's symmetry forbids.", "The remaining notes are on the crystal's structure and ground state.", "The magnetic orders were compared without spin–orbit coupling, which is strong on Ir, and can change which is lowest.", "r²SCAN can give a metal moments that are too large, or that the real one lacks, and can choose the wrong order."], "caution": "The crystal's structure or ground state is in some doubt; see the notes after the results.", "structure": {"cell": {"a": 4.337, "c": 16.665}, "sites": [["Ba", "3a", 0, 0, 0], ["Ni", "3a", 0, 0, 0.1806], ["Ir", "3a", 0, 0, 0.4926], ["Ir", "3a", 0, 0, 0.8164]], "relaxed_in": "r²SCAN", "starting_structure": "a calculated one from the Alexandria database"}, "values": {"sites": {"Ir1": {"isomer_shift_mm_per_s": 1.79, "quadrupole_splitting_mm_per_s": 3.34, "Vzz_1e21_V_per_m2": 21.6, "asymmetry": 0, "Vzz_axis": "along c", "contact_hyperfine_field_T": null}, "Ir2": {"isomer_shift_mm_per_s": 2.18, "quadrupole_splitting_mm_per_s": 3.76, "Vzz_1e21_V_per_m2": 24.4, "asymmetry": 0, "Vzz_axis": "along c", "contact_hyperfine_field_T": null}}, "mean_isomer_shift_mm_per_s": 1.99}, "ground_state": {"method": "r²SCAN", "program": "dft", "energy_above_hull_meV_per_atom": 65, "magnetic_order": "antiferromagnetic", "kind_of_order_is_decided_in_this_method": false}, "notes_on_the_results": {"notes": ["The parameters are for atoms at rest. Velocities are for the γ ray of 73 keV. The splitting has the sign of eQVzz, for the ground level's tabulated quadrupole moment Q of +751 mb (Stone, IAEA, INDC(NDS)-0833, 2021). A site's number counts its element's sites in the structure's order.", "At Ir1 the calculation gives a contact hyperfine field of size 10.6 T.", "At Ir2 the calculation gives a contact hyperfine field of size 11.4 T.", "By Löwdin's projections in the DFT code, Ir1's d orbitals hold 7.92 electrons, and dxy + dx²−y² − (dxz + dyz)/2 − dz² is −0.35, with z along the axis of Vzz; Ir2's d orbitals hold 7.94 electrons, and dxy + dx²−y² − (dxz + dyz)/2 − dz² is −0.32, with z along the axis of Vzz. These counts move charge from anions to cations, so they compare only between sites with like neighbours, and to about 0.03 electron. A positive imbalance makes Vzz more positive, but uneven p orbitals, which aren't counted, often outweigh it.", "The isomer shift is against Ir metal, from the density at the nucleus by a straight line that is fitted to the measured shifts of 7 sites. So few sites make the known error itself unsure, and five of them are complex ions, which we calculated in salts of our own choice.", "The remaining notes are on the crystal's structure and ground state.", "The magnetic order is undecided, since the lowest states are too close to rank with confidence."]}, "run_times": {"this_property": ["r²SCAN single point with electric field gradients (8 atoms, 2,700 k-points, spin-polarised): 87 s on 16 vCPUs (Intel Xeon).", "r²SCAN single point with electric field gradients on a coarser k-mesh as a check (8 atoms, 1,323 k-points, spin-polarised): 64 s on 16 vCPUs (Intel Xeon).", "r²SCAN single point (8 atoms, 1,352 k-points, spin-polarised): 57 s on 16 vCPUs (AMD EPYC).", "Together these used 55 vCPU-minutes."]}}